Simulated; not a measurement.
{"formula": "Zr5CuIn3", "space_group": "P-62m", "property": "orbital make-up of the electronic states", "method": {"name": "r²SCAN, with Löwdin's projections of the states", "program": "our DFT code", "known_error": "In our tests on 61 crystals, our DFT code and VASP agreed within 0.05 eV on a centre and 1 point on a share nine times in ten, but another choice of orbitals often changes a share by 10 to 60% of itself, and typically moves a centre by 0.1 eV, or by 0.3 for an early metal's d and 0.7 for a metal's p."}, "notes": ["Our DFT code projects the states on free atoms' orbitals, made orthogonal by Löwdin's method, and our own script averages over energy, so counts and shares are approximate.", "A shell's centre is the mean energy of the middle 80% of its filled states, over all its element's atoms, and its marks are the means around their 10% and 90% points. Its count includes its share of the bonds, so a formally empty shell has one too.", "Energies are from the Fermi level, and states are counted down to −12 eV, or −17 for Zr 4d, In 5s and In 5p. A shell may have gaps between its marks, so its centre is a mean and needn't be a level. Weight in a distant band can pull a mark far out, and the centre too.", "Densities of states are of both spins, and are converged to about 5%, except beside narrow peaks and in dips. Those at the Fermi level are averaged over about 0.1 eV, so beside a steep edge they take in its tail.", "The rest of the states lies in shells that aren't named, such as most elements' outer s, or in no orbital, as between the atoms. Most metals' empty p shells aren't projected on, so their neighbours' counts and shares take in part of that weight.", "These states are calculated without spin–orbit coupling, which would split In 5p."], "caution": "The crystal's structure or ground state is in some doubt; see the notes after the results.", "structure": {"cell": {"a": 8.688, "c": 5.911}, "sites": [["Zr", "3f", 0.257, 0, 0], ["Zr", "3g", 0.7291, 0, 0.5], ["Zr", "4h", "1/3", "2/3", 0.249], ["Cu", "2e", 0, 0, 0.2776], ["In", "3f", 0.6139, 0, 0], ["In", "3g", 0.38, 0, 0.5]], "relaxed_in": "r²SCAN", "starting_structure": "a calculated one from the Materials Project"}, "values": {"filled_shells": {"Zr 4d": {"electrons_per_atom": 3.0, "centre_eV": -1.37, "lower_mark_eV": -4.3, "upper_mark_eV": -0.2}, "Cu 3d": {"electrons_per_atom": 9.6, "centre_eV": -3.23, "lower_mark_eV": -3.6, "upper_mark_eV": -2.2}, "In 5s": {"electrons_per_atom": 1.2, "centre_eV": -5.7, "lower_mark_eV": -7.1, "upper_mark_eV": -3.0}, "In 5p": {"electrons_per_atom": 2.5, "centre_eV": -1.83, "lower_mark_eV": -4.5, "upper_mark_eV": -0.5}}, "states_at_the_fermi_level_per_eV_per_atom": 0.82, "mean_states_per_eV_per_atom_in_ranges_from_the_fermi_level": {"−1.5 to 0 eV": 1.08, "−0.3 to 0 eV": 1.06, "0 to 0.3 eV": 0.8, "0 to 1.5 eV": 0.6}, "shares_at_the_fermi_level_percent": {"Zr 4d": 80, "In 5p": 11, "Cu 3d": 3, "In 5s": 1, "the rest": 6}, "states_at_the_fermi_level_per_eV_per_atom_of_its_element": {"Zr 4d": 1.18, "Cu 3d": 0.19, "In 5s": 0.017, "In 5p": 0.26}}, "ground_state": {"method": "r²SCAN", "program": "our DFT code", "energy_above_hull_meV_per_atom": 36, "magnetic_order": "antiferromagnetic"}, "notes_on_the_results": {"notes": ["Within 1.5 eV of the Fermi level the density of states, per eV and atom and averaged over about 0.1 eV, is highest (1.33) at −0.55 eV. It stays above half of that from −1.78 to +0.53 eV. Within 1.5 eV of the Fermi level it is lowest (0.35) at +1.20 eV.", "The remaining notes are on the crystal's structure and ground state.", "The crystal's relaxation began in space group P6_3/mcm with 18 atoms in the primitive cell, and didn't keep that symmetry.", "Only some starts reach its moments, and DFT often gives such a metal moments that the real one lacks, so this one's may not be real."]}, "run_times": {"this_property": ["Our DFT code, r²SCAN single point with density of states (36 atoms, 75 k-points, 486-point k-mesh for the density of states, spin-polarised): 6.3 min on 16 vCPUs (Intel Xeon)."]}}